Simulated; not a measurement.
{"film": "amorphous In–Ga–Zn oxide (In:Ga:Zn = 1:4:1)", "defect": "one added H", "series": "Added H atoms in amorphous In–Ga–Zn oxide (In:Ga:Zn = 1:4:1), from site to site", "method": "Plane-wave PAW DFT in our DFT code, at the one k-point (¼, ¼, ¼) and at the film's own fixed lattice. r²SCAN found the structures, with the middle of a smooth cutoff at 330 eV in the searches and then at 540 eV. HSE06, DD-PBE0 and HISS are single points at those structures, at 510 eV. DD-PBE0 has 1/ε∞ = 0.294 of exact exchange, by the film's calculated ε∞, and HISS is a double range-separated hybrid. An even number of electrons was relaxed without spin, and then tested for a lower magnetic state in r²SCAN, but in the hybrids only at saddles with a narrow gap. \"HSE06, relaxed\" is no single point, but has each structure converged again in HSE06. At each charge DFT relaxed starting structures about the site, and for a full shell that stayed there a learned potential proposed more. The lowest form at the site was taken, which needn't be the lowest in the cell. Where hops were searched, it then settled, step by step, into any lower minimum that it reaches with its electrons kept, either over less than 0.2 eV or, if that minimum is no hop away, by a way no higher than its lowest hop. Values are for the settled form unless they say otherwise. H was searched throughout one sphere, of radius 3.5 Å about an O, so its forms lie at different places. At +1 it's a hydroxyl. At −1 it was searched as H⁻ on metal, and separately as a hydroxyl beside two electrons that metals trap within 4.2 Å of the H, and a level takes the lower of those in each method unless it says otherwise. That second search mostly began by drawing two metals together as the O between them made way. It had no learned potential, hops or settling, so how fast its form arises is unknown, and charge 0 wasn't started from it. A formation energy has the Fermi level at the conduction edge, counts O from ½O₂ and H from ½H₂ at rest, and has Kumagai and Oba's correction for a charge's images. A level (q/q′) is the Fermi level at which those charges tie. Levels are counted from the same method's conduction edge in the perfect cell, with its atoms at rest, so a negative one is in the gap and a positive one in the band. That edge is at Γ, from a 2×2×2 mesh. Electrons that spread over more than a quarter of the atoms are the band's, and give no value. Atoms' shares and charges, lengths and harmonic wavenumbers are r²SCAN's. A free energy adds the ideal gas and three modes for each atom that comes or goes, and no other change in the film's vibrations or edges. To see whether the glass itself had relaxed, each full shell's form was undone, with any missing O put back in the best of up to 25 holes. A form one hop away wasn't, and may include such a gain. It's the end of one of the lowest few hops, and others may end lower. In, Ga and Zn count as bonded to O within 2.65, 2.35 and 2.5 Å, and to H within 2.45, 2.2 and 2.25. A bond to O is broken or made if it passes that by 0.15 Å on both sides. Coordinates are in Å from the O, the vacant site, the H or the middle of two H.", "film's_making": "The film is modelled by 8 cubic, periodic and stoichiometric cells of 174 atoms, with no surface and no hydrogen of their own. A learned potential cooled each from a melt, at 10 K/ps from 1,900 to 700 K, at no pressure. r²SCAN relaxed the cells to zero pressure, though a cube keeps a shear stress of about 1 GPa, and aged them: it put a vacancy (neutral, and +2) or a proton at each O, or a hydride beside each metal atom, relaxed, undid that and relaxed again, and kept any form that was over 0.04 eV lower with no O–O or metal–metal bond. A wider search can still find lower ones. A sputtered or ALD film isn't made so, and its structure may differ.", "known_errors": "At 34 sites r²SCAN's search was repeated with twice the effort and another seed. Of their 60 forms, 49 kept their energy within 0.05 eV. Seven came out lower, by up to 0.4 eV (about 30% of r²SCAN's gap), and four higher, by up to 0.75. Forms in five compositions were relaxed again in cells eight times as large, in r²SCAN at the lower cutoff and with no new search. Some bare vacancies then gave their electrons to the band, and fell by 0.4 to 1.5 eV (30% of r²SCAN's gap or more), so the small cell can hold forms that a film wouldn't. They were all three neutral ones whose filled level lay within 0.3 eV of the conduction edge, three of 13 from there to 0.7, and seven of nine at +1 within 0.6, but none of 13 deeper forms. With electrons kept at the defect, 39 levels moved by 0.05 eV (root mean square; 4% of that gap), and 81 formation energies by 0.06, but 20 others, in which more than five atoms move over 0.5 Å, by 0.18 (15%). At the same structures, 16 r²SCAN levels differed in VASP by 0.04 eV, and 40 formation energies by 0.07 (root mean squares; 3 and 5% of the gap). From each method's conduction edge, 29 levels lay on average 0.57 eV higher in r²SCAN than in the RPA with G₀W₀'s edge, and 0.40 higher in HSE06 (19 and 14% of G₀W₀'s gap). DD-PBE0's and HISS's differed from the RPA's by 2 and 5% of it (root mean squares), though their gaps are 17% wider. Those tests were made before the hydroxyl was searched at −1. With about twice the starts its energy stayed within 0.05 eV at 17 of 24 sites, fell at six, by up to 0.3 eV (about 25% of r²SCAN's gap), and rose at one, by 0.4. A site then also starts from the whole cell's other minima, which lowered about one in eight, by a median of 0.3 eV and up to 1.2. Others may be missed by as much. In cells eight times as large, 20 forms with two electrons trapped beside one H were relaxed again too. Five of the nine whose filled level lay over r²SCAN's conduction edge or within 0.3 eV of it gave them to the band, but none of 11 deeper ones. With their electrons kept, their levels moved by 0.05 eV (root mean square; 3% of r²SCAN's gap). With the hydroxyl, 13 r²SCAN levels differed in VASP by 0.02 eV (2% of the gap), and 11 lay on average 0.57 eV over the RPA's, HSE06's 0.36 over, DD-PBE0's 0.04 under and HISS's 0.06 over (19, 12, 1 and 2% of G₀W₀'s gap). The correction for images puts its whole charge at the H, which by a model of two point charges lowers its level by about 0.02 eV.", "lab_check": "We found no measured thermodynamic level or formation energy of this defect in an amorphous film, so those and their trends with composition are unchecked. r²SCAN and HSE06 make H a shallow donor in crystalline ZnO, In₂O₃ and β-Ga₂O₃, as H or muonium is observed to be, while DD-PBE0 and HISS put its (+1/−1) level 0.3 eV under β-Ga₂O₃'s conduction edge. In dense amorphous InGaZnO₄ each method makes the lowest H⁺ stabler than the lowest H⁻ up to the conduction edge, in all eight cells, and in HSE06 no neutral atom was stable at any of 58 sites, as measured carriers and muons imply. A hydroxyl beside two trapped electrons, which was searched after that check, is stabler than the cell's lowest H⁺ at the edge in one of them in DD-PBE0 and HISS, and in none in r²SCAN or HSE06. With no bar set, H⁻'s filled level there (at the 50 or so sites where it stood out from the valence band) was on average 27% shallower in HSE06 than a measured state that grows with H but may be OH's, and 3 to 6% deeper in HISS and DD-PBE0. Five of hydrogen's harmonic wavenumbers in crystalline ZnO and In₂O₃ were 5.3% from measured ones in r²SCAN (root mean square, with the stretches' anharmonicity taken out), which just misses our bar of 5%. HSE06's gap of amorphous InGaZnO₄ is 21% under measured ones, and DD-PBE0's and HISS's are 8 to 9% over.", "cell": {"atoms": "In12 Ga48 Zn12 O102", "side_Å": 12.82, "film's_density_g/cm³": 5.53}, "site": "cell 2, site 75, an O that was chosen at random, apart from its cell's others", "cell's_gap_eV": {"r²SCAN": 1.83, "HSE06": 2.99, "DD-PBE0": 4.13, "HISS": 3.94, "HSE06, relaxed": 3.02}, "calculated_static_permittivity_in_the_correction": 11.9, "charges": [{"charge": "+1", "starting_structures": "57, of which 13 went to another place or bonding", "hydrogen_is": "a hydroxyl", "hydrogen": [{"nearest_O_Å": 0.97, "next_O_Å": 2.42, "between_those_O_Å": 2.8, "nearest_O's_metals": "In at 2.16 Å (6 O), In at 2.45 Å (6 O)", "Bader_charge_e": 0.58}], "from_the_chosen_site_Å": 2.5, "film's_change": {"furthest_move": "O by 0.58 Å", "move_over_0.5_Å": "1 O", "bonds_broken": "1 Ga–O"}, "atoms_within_3.5_Å_xyz": "H 0.00 0.00 0.00; O -0.41 0.87 0.14; O -1.91 -1.48 -0.12; O 0.59 -1.77 -1.54; In 1.17 2.10 -0.67; In -2.26 -0.09 1.41; O 1.83 0.86 -2.17; Ga -0.91 -2.70 -1.05; O 2.54 1.49 0.93; In -2.54 -0.46 -1.85; In 0.62 -0.43 -3.26; O 1.83 -1.90 2.09; O -1.30 -1.02 3.07", "H's_wavenumbers_cm⁻¹": [3676, 994, 489], "formation_energy_eV": {"r²SCAN": -0.67, "HSE06": -0.49, "DD-PBE0": -0.03, "HISS": -0.2, "HSE06, relaxed": -0.46}, "of_which_the_images'_correction_in_r²SCAN_eV": 0.12, "to_add_for_a_free_energy_eV": {"for its H, against 0.05 bar of H₂": {"100 °C": 0.43}}}, {"charge": "0", "searched_without": "any start from the hydroxyl beside trapped electrons, which with one electron may be a form too, and the lowest", "starting_structures": "2, of which 2 gave electrons to the conduction band", "no_form": "r²SCAN found none here, and the hybrids weren't tried."}, {"charge": "−1", "searched_as": "H⁻ on metal", "starting_structures": "45, of which 4 went to another place or bonding and 1 gave electrons to the conduction band", "hydrogen_is": "H on metal", "hydrogen": [{"nearest_O_Å": 2.587, "its_metals": "In at 1.86 Å (5 O), In at 1.99 Å (5 O)", "Bader_charge_e": -0.45}], "from_the_chosen_site_Å": 2.68, "film's_change": {"furthest_move": "O by 1.53 Å", "move_over_0.5_Å": "1 O", "bonds_broken": "1 In–O and 1 Zn–O", "bonds_made": "1 Ga–O"}, "atoms_within_3.5_Å_xyz": "H 0.00 0.00 0.00; In -1.66 -0.82 0.19; In 1.47 -0.86 -1.02; O -1.62 -0.12 -2.01; O 2.74 0.42 0.02; O 0.26 0.91 2.61; O 1.50 -2.26 0.62; Zn -0.78 2.48 -1.06; In 1.90 1.56 1.49; O -1.08 -1.85 2.01; O 1.50 0.62 -2.54; O 0.70 2.97 0.12; O -1.12 -2.88 -0.41; Ga -0.24 0.36 -3.15; O 0.37 -1.72 -2.69; Ga -0.06 -3.06 1.13; O -2.71 0.30 1.93; O -2.65 1.99 -0.53", "H's_wavenumbers_cm⁻¹": [1422, 880, 717], "highest_filled_Kohn–Sham_level_with_over_8%_on_H,_where_near_or_over_the_valence_edge_eV": {"r²SCAN": -1.67, "HSE06": -2.61, "DD-PBE0": -3.72, "HISS": -3.51, "HSE06, relaxed": -2.62}, "formation_energy_eV": {"r²SCAN": 1.19, "HSE06": 1.04, "DD-PBE0": 0.54, "HISS": 0.65, "HSE06, relaxed": 1.01}, "of_which_the_images'_correction_in_r²SCAN_eV": 0.13, "a_lower_form_one_hop_away": {"hop": "from H on metal to a hydroxyl", "barrier_in_r²SCAN_eV": 1.13, "formation_energy_eV": {"r²SCAN": 1.09, "HSE06": 0.87, "DD-PBE0": 0.42, "HISS": 0.65, "HSE06, relaxed": 0.84}}, "to_add_for_a_free_energy_eV": {"for its H, against 0.05 bar of H₂": {"100 °C": 0.3, "250 °C": 0.42}}}, {"charge": "−1", "searched_as": "a hydroxyl beside two trapped electrons", "starting_structures": "95, of which 20 gave electrons to the conduction band, 11 went to another place or bonding and 9 trapped their charge elsewhere in the film", "hydrogen_is": "a hydroxyl", "hydrogen": [{"nearest_O_Å": 0.993, "next_O_Å": 1.68, "between_those_O_Å": 2.67, "nearest_O's_metals": "Ga at 1.96 Å (5 O), In at 2.26 Å (6 O)", "Bader_charge_e": 0.62}], "trapped_electrons": {"of_the_highest_filled_level": "In with 3 O has 29% (and gains 0.92 e), In with 5 O has 9% (and gains 0.25 e)", "closest_of_those_metals": "In–In at 2.88 Å, against 3.64 in the perfect film"}, "from_the_chosen_site_Å": 3.37, "film's_change": {"furthest_move": "O by 2.79 Å", "move_over_0.5_Å": "3 O, 1 In and 1 Ga", "bonds_broken": "4 In–O, 1 Ga–O and 2 Zn–O", "bonds_made": "1 In–O, 3 Ga–O and 2 Zn–O"}, "atoms_within_3.5_Å_xyz": "H 0.00 0.00 0.00; O 0.10 0.10 0.98; O -0.23 -0.35 -1.63; Ga -0.61 1.75 1.76; In -1.52 -1.18 1.90; In 2.66 0.50 -0.57; O -1.48 2.41 0.19; In -1.88 -1.57 -1.48; O -1.25 -2.55 0.36; O -2.88 -0.39 0.28; Zn -0.73 1.34 -2.49; O 0.58 2.49 -1.66; In 1.47 -1.30 -2.49; O 1.14 2.39 2.02; O 1.42 -2.87 -0.99; O -1.31 0.60 3.08", "H's_wavenumbers_cm⁻¹": [3125, 1090, 1008], "trapped_electrons'_Kohn–Sham_level_eV": {"r²SCAN": -0.93, "HSE06": -1.61, "DD-PBE0": -2.61, "HISS": -2.19, "HSE06, relaxed": -1.7}, "formation_energy_eV": {"r²SCAN": 0.7, "HSE06": 0.42, "DD-PBE0": -0.04, "HISS": 0.2, "HSE06, relaxed": 0.38}, "of_which_the_images'_correction_in_r²SCAN_eV": 0.11, "to_add_for_a_free_energy_eV": {"for its H, against 0.05 bar of H₂": {"100 °C": 0.44}}, "relaxed_at_+1,_in_r²SCAN_at_the_lower_cutoff": {"over_the_form_given_at_+1_eV": 1.57, "film's_furthest_atom_from_its_first_place_Å": 2.22}}], "level_(+1/−1)_from_the_conduction_edge_eV": {"r²SCAN": 0.68, "HSE06": 0.45, "DD-PBE0": 0.0, "HISS": 0.2, "HSE06, relaxed": 0.42}, "that_level_with_each_form_at_−1_eV": {"searched as H⁻ on metal": {"r²SCAN": 0.93, "HSE06": 0.76, "DD-PBE0": 0.29, "HISS": 0.42, "HSE06, relaxed": 0.73}, "searched as a hydroxyl beside two trapped electrons": {"r²SCAN": 0.68, "HSE06": 0.45, "DD-PBE0": 0.0, "HISS": 0.2, "HSE06, relaxed": 0.42}}, "that_level_with_the_lower_forms_one_hop_away_eV": {"r²SCAN": 0.68, "HSE06": 0.45, "DD-PBE0": 0.0, "HISS": 0.2, "HSE06, relaxed": 0.42}, "stable_charge_at_the_conduction_edge,_before_any_hop": {"r²SCAN": "+1", "HSE06": "+1", "DD-PBE0": "−1", "HISS": "+1", "HSE06, relaxed": "+1"}, "those_methods_agree_on_it": false, "notes": ["In the second form at −1, the film doesn't go back once the defect is undone, but in r²SCAN stays 1.31 eV over where it began."], "note_on_the_runs": "A run of rough relaxations has up to four, with the time of all and the steps of the longest.", "run_times": ["rough r²SCAN relaxations of a search, in our DFT code, 30 runs (174 to 175 atoms): 48 to 557 s each on 8 vCPUs (AMD EPYC).", "relaxations with a learned potential, and not DFT, 2 runs (175 atoms): 5 to 8 s each on one shared H100.", "r²SCAN relaxation and single point, in our DFT code, 5 runs (174 to 175 atoms): 147 to 306 s each on 8 vCPUs (AMD EPYC, Intel Xeon).", "single points in HSE06, DD-PBE0, HISS, with the search for lower states, in our DFT code, 4 runs (174 to 175 atoms): 40 to 75 s each on one H100.", "HSE06 relaxation and single point, in our DFT code, 4 runs (174 to 175 atoms): 23 to 36 s each on one H100.", "r²SCAN force constants by finite differences, in our DFT code, 3 runs (175 atoms): 160 to 379 s each on 8 vCPUs (AMD EPYC).", "rough r²SCAN relaxations of a search, in our DFT code, 28 runs (174 to 175 atoms): 150 to 5,437 s each on 4 vCPUs (AMD EPYC, Intel Xeon).", "the molecule H₂ in each method, in our DFT code (2 atoms): 68 s on one H200.", "single points in r²SCAN, HSE06, DD-PBE0, HISS, with the search for lower states, in our DFT code (174 atoms): 160 s on one H100.", "single points in HSE06, with the search for lower states, in our DFT code (174 atoms): 41 s on one H100."]}